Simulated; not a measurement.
{"formula": "CeHTe", "space_group": "P-6m2", "property": "Bader charges", "method": {"name": "r²SCAN, with Bader's analysis of the density", "program": "our DFT code", "known_error": "In our tests on over 100 crystals, our DFT code's and VASP's mean charges of an element differed by 0.01 e in the median, and by about 0.3 e at most, in perchlorates, where our DFT code's match a calculation with all the electrons."}, "notes": ["A Bader charge is not an oxidation state: in a salt it's usually smaller, and in an alloy it also counts how the atoms share the space.", "Our own script averages the atoms' charges, and gives any maximum of the density on a bond between two like atoms of a non-metal or metalloid to those atoms.", "The values leave out spin–orbit coupling.", "The remaining notes are on the crystal's structure and ground state.", "r²SCAN leaves the 4f electron of trivalent Ce at the Fermi level, which can make an insulator a metal. A partly filled 4f shell has several states in r²SCAN, and a calculation can end in one that is up to 0.1 eV per atom above the lowest.", "Beside the open 4f shell of trivalent Ce, Eu or Yb, the gap in r²SCAN usually opens at the 4f levels, and was 4 to 8 times too narrow in our tests on five oxides.", "r²SCAN can choose the wrong magnetic order, or give one to a crystal that really has none."], "caution": "The crystal's structure or ground state is in some doubt; see the notes after the results.", "values": {"mean_charges_e": {"Ce": 1.7, "H": -0.61, "Te": -1.09}, "mean_basin_volumes_Å3": {"Ce": 20.7, "H": 9.0, "Te": 37.0}}, "structure": {"cell": {"a": 4.183, "c": 4.402}, "sites": [["Ce", "1a", 0, 0, 0], ["H", "1c", "1/3", "2/3", 0], ["Te", "1f", "2/3", "1/3", 0.5]], "relaxed_in": "r²SCAN", "starting_structure": "a calculated one from the Alexandria database"}, "ground_state": {"method": "r²SCAN", "program": "our DFT code", "energy_above_hull_meV_per_atom": 0, "magnetic_order": "antiferromagnetic", "kind_of_order_is_decided_in_this_method": false}, "notes_on_the_results": {"notes": ["The remaining notes are on the crystal's structure and ground state.", "Learned potentials relaxed some other structures of this formula and put them higher, and DFT didn't calculate them, so one may still be lower.", "The magnetic order is undecided, since the states that were compared may fill their orbitals differently."]}, "run_times": {"this_property": ["Our DFT code, r²SCAN single point with Bader charges (12 atoms, 144 k-points, spin-polarised): 2.8 min on 4 vCPUs (Intel Xeon)."]}}